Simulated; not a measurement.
{"property": "hyperfine couplings of a paramagnetic defect, as ESR and ENDOR would see them", "host": "monoclinic HfO₂", "formula": "HfO2", "defect": "F on a site of O next to F on a site of O", "symbol": "F_O–F_O", "charge": -1, "spin_S": "1/2", "lies_on": "site 2 of O's 2 kinds (3 Hf at a mean 2.08 Å in the crystal) and site 2 of O's 2 kinds (3 Hf at a mean 2.08 Å in the crystal)", "method": "Every coupling is calculated by DFT, and not measured, in the plane-wave PAW program VASP 6.6.1 (a patched build), with the tensors as in Szász, Hornos, Marsman and Gali (Phys. Rev. B 88, 075202). Each is under its method's name: the screened hybrid HSE06; DD-PBE0, an unscreened hybrid with a share of 1/ε∞ = 0.22 of exact exchange (with ε∞ from r²SCAN in our DFT code); the meta-GGA r²SCAN; or the GGA PBEsol. With less exact exchange a trapped carrier tends to spread further. The cell has 144 sites, on r²SCAN's lattice from our DFT code, with the Γ point alone, a cutoff of 400 eV and the PAW files F, Hf_sv and O. The starting structure and the spin came from an earlier search over sites, shapes and spins, in r²SCAN and HSE06 in our DFT code. HSE06 relaxed it at that spin, aiming at forces under 0.05 eV/Å. Each method was then made self-consistent at that one structure and spin, from HSE06's orbitals. The contact term includes VASP's perturbative term for the core's polarisation at F and O, which VASP finds with a GGA's potential in every method. It leaves out the frozen core's polarisation at Hf. No quadrupole coupling is given for Hf, as the field gradient there depends too much on the PAW file or on spin–orbit coupling. The calculation is scalar-relativistic, with no spin–orbit coupling, and so has no g shift and no orbital term. It has no vibrations either. Nuclear spins, moments and abundances are from EasySpin's table, after Stone (IAEA INDC(NDS)-0658 and 0650).", "lab_check": "Couplings of a host's own d metal, or of a guest like it, with spin in its d shell are hardly checked, and may be as poor as those of other transition metals. For transition-metal guests' own nuclei, the method missed its check against 28 measured couplings: HSE06's median error in a coupling's size was 39%, with 8 within 30%. DD-PBE0's was 39%, r²SCAN's 51% and PBEsol's 48%. Even the 16 d³ and d⁵ ions of V to Fe, which have little orbital moment, were all too small in size in HSE06, by 30 to 57%. The 5 d⁷ and d⁸ ions of Co, Ni and Cu, whose orbital term is left out, were all too large, by 15 to 216%. For nuclei other than transition-metal guests' own, the method passed its check against 73 measured couplings of 45 centres: HSE06's median error in a coupling's size was 7%, with 65 within 30%. DD-PBE0's was 7%, r²SCAN's 10% and PBEsol's 19%. HSE06's median error in 16 measured quadrupole couplings' sizes was 8%, and 58 of 71 centres had the point group of their source's model. Signs weren't checked, and many of the measured values were read from abstracts or from others' tables. Another 8 measured centres have no finished calculation.", "known_error": "In tests in HSE06 on a few centres, the largest coupling of the atom with the most spin changed by up to 7% in a cell twice as large (5 centres, in SiC, AlN, Si₃N₄ and HfO₂), by up to 3% with a higher cutoff and finer grids (9 centres), and by under 1% when relaxed further (10). In the first two of those tests, weaker couplings changed by up to 11% and 6%. All of those were at the Γ point. For five more centres in smaller cells of InGaZnO₄, In₂O₃ and ZnO, three of them at a mean-value point, the higher cutoff and finer grids changed none by over 4%. In narrower gaps the spin reaches further, and the errors are larger: for Se⁺ in Si, in PBEsol, 512 sites on a mesh changed the nearest Si's coupling by about 20%, and a weaker one by over a factor of two. Each PAW file was tested on a few small radicals or free ions, against all-electron X2C in PySCF in the same functional, with the coupling's operator by our own code. Each isotope below has VASP's error in a for the worst test with s-like spin, and for the worst with pure p or d spin, whose a comes from polarisation alone, where there was such a test. Those errors are percentages of the all-electron HSE06 value, and a positive one lies on the side away from zero. With p or d spin, much of r²SCAN's and PBEsol's difference from HSE06 in a is this error in the core's treatment, so b and the atoms' spins compare the functionals more fairly. The field gradients weren't tested in that way. Quadrupole couplings of B, Zn, Ga, Ge and In may be somewhat off. Searching 61 defects again, with three times the random moves, found a lower state at 7 of their 183 stable charges (4%).", "definitions": "Couplings are for H = S·A·I, with the state's whole spin S, and include the sign of the isotope's magnetic moment. The isotropic part a is the contact term. The axial part b is half of the dipolar principal value of largest size, so an axial tensor has a + 2b along its axis and a − b across it. At g = 2, 28.0 MHz splits a line by 1 mT. Vzz is the electric field gradient's principal value of largest size, and η is |Vxx − Vyy|/|Vzz|. In the methods other than HSE06, b and Vzz are from the principal values whose axes lie nearest to HSE06's. An atom's spin is the net spin, in electrons, of all the space that is nearer to it than to any other atom, so a vacancy's is shared among its neighbours. The parts by angular momentum are those within its PAW sphere, which misses much of a diffuse orbital and can take in some of a neighbour's. Places are in Å from the defect's middle. They and the axes are in the Cartesian frame of the primitive cell below. A small v is a vacancy.", "notes": ["Spin lies in the d shell of Hf. Except in high-spin d⁵ and octahedral d³, the missing orbital term can change its couplings by up to a factor of three, or even their sign."], "structure_in_HSE06": {"in_words": "One F lies 0.92 Å from a 3-fold site of O, with 2 Hf at 2.16 to 2.17 Å, 1 F at 2.28 Å and 4 O at 2.44 to 2.77 Å. One F lies between the sites, with 4 Hf at 2.23 to 2.78 Å, 1 F at 2.28 Å and 5 O at 2.53 to 2.75 Å. A 3-fold site of O is empty, 3.69 Å from the F and 1.73 Å from the F. Those two atoms are 2.28 Å apart.", "atoms_as_element_x_y_z_spin": ["F -0.44 -0.91 1.68 0.01", "F 0.20 0.52 0.02 0.02", "Hf -0.84 -0.99 -1.25 0.35", "Hf 1.81 1.38 -1.43 -0.01", "Hf -0.49 0.95 -3.62 0.17", "Hf 1.56 -1.59 1.22 0.00", "Hf -1.33 1.07 1.64 0.00", "O -0.69 0.53 3.64 0.00", "O 0.46 -3.20 1.84 0.00", "O 1.19 2.07 -3.29 0.00", "O 2.67 -0.04 -0.01 0.00", "O 0.35 2.16 1.96 0.00", "O -2.37 -0.03 -0.01 0.02", "O -2.20 -0.01 -2.66 0.09", "O 0.80 3.00 -0.73 0.00", "O 0.79 -2.07 -0.68 0.01", "O -2.92 -0.07 2.59 0.00", "O -2.05 -2.75 0.23 0.00", "O -2.44 -2.60 2.84 0.00", "O 2.15 -0.07 2.58 0.00", "Hf -1.77 -1.11 4.22 0.00", "O 0.77 -0.40 -4.47 0.06", "O -1.59 2.61 -2.41 0.02", "O -2.01 2.52 0.23 0.00", "O 3.05 -0.10 -2.63 0.00"]}, "spin_on_all_atoms_by_element": {"HSE06": {"F": 0.03, "Hf": 0.66, "O": 0.31}, "DD-PBE0": {"F": 0.03, "Hf": 0.66, "O": 0.32}, "r²SCAN": {"F": 0.02, "Hf": 0.66, "O": 0.31}, "PBEsol": {"F": 0.03, "Hf": 0.65, "O": 0.33}}, "isotopes": {"¹⁹F": {"I": "1/2", "γ/2π_MHz/T": 40.078, "natural_abundance_percent": 100.0, "tests_on_radicals": {"with s-like spin": {"all_electron_a_in_HSE06_MHz": 999, "VASP's_error_percent": {"HSE06": -1, "r²SCAN": 7, "PBEsol": 0}}, "with pure p spin": {"all_electron_a_in_HSE06_MHz": 153, "VASP's_error_percent": {"HSE06": 32, "r²SCAN": 205, "PBEsol": 59}}, "VASP's_error_in_b_in_HSE06_percent": 1}}, "¹⁷⁷Hf": {"I": "7/2", "γ/2π_MHz/T": 1.728, "Q_barn": 3.37, "natural_abundance_percent": 18.6, "tests_on_radicals": {"with pure d spin": "none", "with s-like spin": {"all_electron_a_in_HSE06_MHz": 511, "VASP's_error_percent": {"HSE06": 10, "r²SCAN": 10, "PBEsol": 12}}, "VASP's_error_in_b_in_HSE06_percent": -7}}, "¹⁷O": {"I": "5/2", "γ/2π_MHz/T": -5.774, "Q_barn": -0.0256, "natural_abundance_percent": 0.038, "tests_on_radicals": {"with s-like spin": {"all_electron_a_in_HSE06_MHz": -275, "VASP's_error_percent": {"HSE06": 3, "r²SCAN": 15, "PBEsol": 6}}, "with pure p spin": {"all_electron_a_in_HSE06_MHz": -58.8, "VASP's_error_percent": {"HSE06": 5, "r²SCAN": 69, "PBEsol": 19}}, "VASP's_error_in_b_in_HSE06_percent": 2}}}, "about_the_shells": "No symmetry was imposed on the runs. The approximate point group has those of the crystal's operations that keep the nearby atoms within 0.07 Å (0.2 Å in a flexible network, if its bonds match), and the main spins and their couplings within 15%, in HSE06 or on a mesh if one was run. Spins and tensors are averaged over it, since the supercell and its k-point often have less symmetry than the defect. Where they split like nuclei by more than that, the group found is too low. A shell is the nuclei of one element that lie about as far from the defect's middle and whose principal values match within about 5% of the largest, by symmetry or by chance. Its values are their mean, and its place, neighbours and axis are those of one of them. Only the defect's own atoms, those with the most spin and the most strongly coupled are given, and none that lies nearly as close to the defect's image in the next cell. The values are for one frozen structure, whose spin can be gathered on fewer atoms than ESR finds. A real centre that hops or tunnels between like distortions shows their average, and one on another of the host's sites may differ.", "approximate_point_group": "C1", "shells": [{"nucleus": "¹⁹F", "count": 1, "role": "the defect's own", "place_Å": "0.20 0.52 0.02", "from_the_nearest_atom_with_the_most_spin_Å": 2.23, "neighbours": "3 Hf at 2.23 to 2.33 Å, 1 F at 2.28 Å and 2 O at 2.53 to 2.54 Å", "spin_on_each_atom": {"HSE06": 0.019, "DD-PBE0": 0.019, "r²SCAN": 0.017, "PBEsol": 0.018}, "spin_in_its_sphere_in_HSE06": {"p": 0.004}, "isotropic_a_MHz": {"HSE06": 15.9, "DD-PBE0": 16.1, "r²SCAN": 19.1, "PBEsol": 11.9}, "core's_part_of_a_in_HSE06_MHz": -6.49, "axial_b_MHz": {"HSE06": 15.2, "DD-PBE0": 15.2, "r²SCAN": 15.3, "PBEsol": 13.7}, "principal_values_in_HSE06_MHz": [46.3, 3.25, -1.97], "axis_of_b_in_HSE06": "0.42 -0.53 0.74"}, {"nucleus": "¹⁹F", "count": 1, "role": "the defect's own", "place_Å": "-0.44 -0.91 1.68", "from_the_nearest_atom_with_the_most_spin_Å": 2.96, "neighbours": "2 Hf at 2.16 to 2.17 Å, 1 F at 2.28 Å and 2 O at 2.44 to 2.47 Å", "spin_on_each_atom": {"HSE06": 0.007, "DD-PBE0": 0.007, "r²SCAN": 0.007, "PBEsol": 0.007}, "spin_in_its_sphere_in_HSE06": {"p": 0.002}, "isotropic_a_MHz": {"HSE06": 24.3, "DD-PBE0": 24.0, "r²SCAN": 26.8, "PBEsol": 24.1}, "core's_part_of_a_in_HSE06_MHz": -2.97, "axial_b_MHz": {"HSE06": 5.78, "DD-PBE0": 5.81, "r²SCAN": 6.66, "PBEsol": 5.76}, "principal_values_in_HSE06_MHz": [35.8, 18.8, 18.2], "axis_of_b_in_HSE06": "0.22 0.31 0.92"}, {"nucleus": "¹⁷⁷Hf", "count": 1, "role": "the one with the most spin in HSE06", "place_Å": "-0.84 -0.99 -1.25", "neighbours": "5 O at 2.05 to 2.60 Å and 1 F at 2.23 Å", "spin_on_each_atom": {"HSE06": 0.347, "DD-PBE0": 0.34, "r²SCAN": 0.33, "PBEsol": 0.279}, "spin_in_its_sphere_in_HSE06": {"s": 0.006, "p": 0.004, "d": 0.249}, "isotropic_a_MHz": {"HSE06": 138, "DD-PBE0": 136, "r²SCAN": 148, "PBEsol": 117}, "axial_b_MHz": {"HSE06": -6.27, "DD-PBE0": -6.36, "r²SCAN": -5.02, "PBEsol": -5.8}, "principal_values_in_HSE06_MHz": [149, 139, 125], "axis_of_b_in_HSE06": "0.84 0.21 0.50"}, {"nucleus": "¹⁷⁷Hf", "count": 1, "place_Å": "1.81 1.38 -1.43", "from_the_nearest_atom_with_the_most_spin_Å": 3.56, "neighbours": "6 O at 2.03 to 2.39 Å and 1 F at 2.33 Å", "spin_on_each_atom": {"HSE06": -0.007, "DD-PBE0": -0.005, "r²SCAN": -0.002, "PBEsol": 0.013}, "spin_in_its_sphere_in_HSE06": {"s": -0.001, "p": -0.001, "d": 0.003}, "isotropic_a_MHz": {"HSE06": -34.6, "DD-PBE0": -33.0, "r²SCAN": -36.5, "PBEsol": -22.1}, "axial_b_MHz": {"HSE06": -1.37, "DD-PBE0": -1.36, "r²SCAN": -1.37, "PBEsol": -1.11}, "principal_values_in_HSE06_MHz": [-37.3, -33.8, -32.6], "axis_of_b_in_HSE06": "0.43 0.82 0.37"}, {"nucleus": "¹⁷O", "count": 1, "place_Å": "0.77 -0.40 -4.47", "from_the_nearest_atom_with_the_most_spin_Å": 3.64, "neighbours": "3 Hf at 2.02 to 2.09 Å", "spin_on_each_atom": {"HSE06": 0.062, "DD-PBE0": 0.063, "r²SCAN": 0.061, "PBEsol": 0.058}, "spin_in_its_sphere_in_HSE06": {"s": 0.002, "p": 0.019}, "isotropic_a_MHz": {"HSE06": -13.1, "DD-PBE0": -13.0, "r²SCAN": -15.5, "PBEsol": -9.68}, "core's_part_of_a_in_HSE06_MHz": 3.36, "axial_b_MHz": {"HSE06": -4.83, "DD-PBE0": -4.87, "r²SCAN": -5.01, "PBEsol": -4.36}, "principal_values_in_HSE06_MHz": [-22.8, -8.6, -7.98], "axis_of_b_in_HSE06": "-0.40 -0.52 0.75", "quadrupole_coupling_eQVzz/h_MHz": {"HSE06": 1.01, "DD-PBE0": 0.97, "r²SCAN": 0.78, "PBEsol": 0.65}, "η_in_HSE06": 0.33}, {"nucleus": "¹⁷⁷Hf", "count": 1, "place_Å": "-3.11 1.47 -1.41", "from_the_nearest_atom_with_the_most_spin_Å": 3.34, "neighbours": "7 O at 2.07 to 2.24 Å", "spin_on_each_atom": {"HSE06": 0.051, "DD-PBE0": 0.052, "r²SCAN": 0.053, "PBEsol": 0.061}, "spin_in_its_sphere_in_HSE06": {"s": 0.001, "p": 0.001, "d": 0.046}, "isotropic_a_MHz": {"HSE06": 15.2, "DD-PBE0": 15.8, "r²SCAN": 12.2, "PBEsol": 19.6}, "axial_b_MHz": {"HSE06": 1.64, "DD-PBE0": 1.67, "r²SCAN": 1.53, "PBEsol": 1.91}, "principal_values_in_HSE06_MHz": [18.5, 14.5, 12.7], "axis_of_b_in_HSE06": "0.93 0.17 0.32"}, {"nucleus": "¹⁷O", "count": 1, "place_Å": "-2.20 -0.01 -2.66", "from_the_nearest_atom_with_the_most_spin_Å": 2.18, "neighbours": "4 Hf at 2.13 to 2.19 Å", "spin_on_each_atom": {"HSE06": 0.087, "DD-PBE0": 0.087, "r²SCAN": 0.085, "PBEsol": 0.079}, "spin_in_its_sphere_in_HSE06": {"s": 0.001, "p": 0.02}, "isotropic_a_MHz": {"HSE06": -6.11, "DD-PBE0": -6.0, "r²SCAN": -11.7, "PBEsol": -3.14}, "core's_part_of_a_in_HSE06_MHz": 3.73, "axial_b_MHz": {"HSE06": -6.09, "DD-PBE0": -6.1, "r²SCAN": -5.93, "PBEsol": -5.6}, "principal_values_in_HSE06_MHz": [-18.3, -0.35, 0.32], "axis_of_b_in_HSE06": "-0.51 0.65 0.56", "quadrupole_coupling_eQVzz/h_MHz": {"HSE06": -1.08, "DD-PBE0": -1.09, "r²SCAN": -1.1, "PBEsol": -1.11}, "η_in_HSE06": 0.95}, {"nucleus": "¹⁷⁷Hf", "count": 1, "place_Å": "-0.49 0.95 -3.62", "from_the_nearest_atom_with_the_most_spin_Å": 3.08, "neighbours": "6 O at 2.03 to 2.34 Å", "spin_on_each_atom": {"HSE06": 0.171, "DD-PBE0": 0.169, "r²SCAN": 0.171, "PBEsol": 0.151}, "spin_in_its_sphere_in_HSE06": {"s": 0.001, "p": 0.003, "d": 0.122}, "isotropic_a_MHz": {"HSE06": 6.27, "DD-PBE0": 6.23, "r²SCAN": 7.96}, "axial_b_MHz": {"HSE06": 4.42, "DD-PBE0": 4.51, "r²SCAN": 3.95, "PBEsol": 4.33}, "principal_values_in_HSE06_MHz": [15.1, 4.5, -0.8], "axis_of_b_in_HSE06": "-0.03 0.97 -0.22"}], "agreement_between_methods": {"about": "Each is against HSE06. The overlap is 1 − Σ|s − s′|/Σ(|s| + |s′|) over all atoms, and is 1 where their spins are the same. The counts and the mean are over the shells above that have a principal value of 5 MHz or more in HSE06, and the mean is of the changes' sizes, in the principal value whose axis lies nearest to that of HSE06's largest. DD-PBE0 has nearly HSE06's share of exact exchange in this host, so their agreement is little test.", "DD-PBE0": {"overlap_of_the_atoms'_spins": 0.99, "shells_with_the_same_sign_of_a": "8 of 8", "same_strongest_shell": true, "mean_change_in_the_largest_principal_value_percent": 1}, "r²SCAN": {"overlap_of_the_atoms'_spins": 0.97, "shells_with_the_same_sign_of_a": "8 of 8", "same_strongest_shell": true, "mean_change_in_the_largest_principal_value_percent": 12}, "PBEsol": {"overlap_of_the_atoms'_spins": 0.89, "shells_with_the_same_sign_of_a": "8 of 8", "same_strongest_shell": true, "mean_change_in_the_largest_principal_value_percent": 17}}, "host_crystal": {"space_group": "P2_1/c", "primitive_cell_Å": ["5.1136 0.0000 -0.0068", "0.0000 5.1816 0.0000", "-0.8647 0.0000 5.2237"], "supercell_matrix": [[-1, 2, -1], [1, 2, 1], [2, -1, -1]], "nearest_image_Å": 12.4}, "run_times": ["a rough start in PBEsol or PBEsol+U, an HSE06 relaxation, and the couplings in HSE06 and then in the three other methods, in VASP (144 atoms): 8,638 s on 16 vCPUs (AMD EPYC)."]}